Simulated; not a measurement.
{"formula": "Li4Ni3Ti3Sn2O16", "space_group": "P1", "property": "magnetic ground state among collinear orders", "method": {"name": "r²SCAN+U (U = 2.4 eV on Ni and 1.4 eV on Ti)", "program": "dft", "known_error": "On oxides and halides with a U in our tests, it told rightly whether a magnet has a net moment or is an antiferromagnet in 158 of 184, missed measured ordered moments by 0.3 μB on average, and gave an order to 10 of 11 that really have none. Its competing phases and elements may have used any of our builds. Put on one zero, their energies agreed within 0.13 meV per atom in nine of ten, but about one magnetic run in fifty ended in another state."}, "notes": ["The moments are spins alone, and a site's is that within a sphere whose radius is about 0.4 of its atom's shortest bond.", "A label such as Ni1 counts that element's sites, in the structure's order.", "The values with spin–orbit coupling rest on a further run, with no atom moved and the spins started along c. All the others leave it out.", "In our tests on oxides of divalent Mn or Ni, the gap in r²SCAN with a U was mostly too narrow, by up to 1.8 eV."], "caution": "Some of these results are doubtful; see the notes after them.", "structure": {"cell": {"a": 5.855, "b": 5.893, "c": 9.626, "alpha": 89.74, "beta": 89.64, "gamma": 60.19}, "sites": [["Li", "1a", 0, 0, 0], ["Li", "1a", 0.0067, 0.9998, 0.4978], ["Li", "1a", 0.3286, 0.3307, 0.9055], ["Li", "1a", 0.6584, 0.6718, 0.3985], ["Ni", "1a", 0.1647, 0.1696, 0.217], ["Ni", "1a", 0.1626, 0.6615, 0.2206], ["Ni", "1a", 0.3336, 0.8339, 0.7185], ["Ti", "1a", 0.6552, 0.1675, 0.2201], ["Ti", "1a", 0.8149, 0.3442, 0.7217], ["Ti", "1a", 0.8211, 0.8343, 0.7199], ["Sn", "1a", 0.3121, 0.3433, 0.4935], ["Sn", "1a", 0.6525, 0.6723, 0.9997], ["O", "1a", 0.0289, 0.4821, 0.3333], ["O", "1a", 0.1408, 0.177, 0.6046], ["O", "1a", 0.141, 0.6838, 0.602], ["O", "1a", 0.3072, 0.8452, 0.1098], ["O", "1a", 0.3361, 0.3087, 0.1116], ["O", "1a", 0.4617, 0.4978, 0.3379], ["O", "1a", 0.4979, 0.0362, 0.3506], ["O", "1a", 0.5189, 0.5097, 0.8477], ["O", "1a", 0.5245, 0.966, 0.8499], ["O", "1a", 0.6599, 0.1719, 0.6077], ["O", "1a", 0.6801, 0.6598, 0.6086], ["O", "1a", 0.8148, 0.3266, 0.1016], ["O", "1a", 0.8417, 0.8333, 0.111], ["O", "1a", 0.9593, 0.5207, 0.8408], ["O", "1a", 0.9795, 0.0101, 0.8139], ["O", "1a", 0.991, 0.0269, 0.3135]], "relaxed_in": "r²SCAN+U (U = 2.4 eV on Ni and 1.4 eV on Ti)", "starting_structure": "a calculated one from the Materials Project"}, "values": {"magnetic_order": "ferromagnetic", "kind_of_order_is_decided_in_this_method": false, "net_moment_μB_per_formula_unit": 4.0, "magnetisation_T": 0.16, "site_moments_μB": {"Ni1": 0.99, "Ni2": 1.05, "Ni3": 1.67, "O1": -0.06, "O2": 0.03, "O3": 0.04, "O4": -0.03, "O6": -0.08, "O7": 0.05, "O8": 0.04, "O9": 0.04, "O11": 0.04, "O12": 0.05, "O13": -0.04, "O15": 0.04}, "with_spin_orbit": {"sizes_of_spin_moments_μB": {"Ni": {"from": 0.99, "to": 1.66}}, "net_spin_moment_μB_per_formula_unit": 4.0}, "without_it_on_the_same_k_points": {"sizes_of_spin_moments_μB": {"Ni": {"from": 0.99, "to": 1.67}}, "net_spin_moment_μB_per_formula_unit": 4.0}, "list_of_orders": [{"order": "parallel spins", "energy_meV_per_magnetic_atom": 0}, {"order": "spins opposed in none of the Ni1–Ni2 pairs at 2.89 Å, none at 5.07 Å, all of the Ni1–Ni3 pairs at 5.10 Å and none of the Ni2–Ni3 pairs at 5.11 Å", "energy_meV_per_magnetic_atom": 0.9}, {"order": "spins opposed in none of the Ni1–Ni2 pairs at 2.89 Å, none at 5.07 Å, none of the Ni1–Ni3 pairs at 5.10 Å and all of the Ni2–Ni3 pairs at 5.11 Å", "energy_meV_per_magnetic_atom": 1.4}, {"order": "spins opposed in all of the Ni1–Ni2 pairs at 2.89 Å, all at 5.07 Å, all of the Ni1–Ni3 pairs at 5.10 Å and all of the Ni2–Ni3 pairs at 5.11 Å", "energy_meV_per_magnetic_atom": 2.2}]}, "ground_state": {"method": "r²SCAN+U", "program": "dft", "energy_above_hull_meV_per_atom": 32}, "notes_on_the_results": {"notes": ["By their coarse meshes of k-points, the list's energies can be several meV off.", "The magnetic order is undecided, since the lowest states are too close to rank with confidence. One of them has opposed spins and no net moment, and the values are for another.", "This is the lowest state found from 33 collinear starts. The list's distances and energies, per Ni, are from rougher runs with fewer k-points, on the structure relaxed from parallel spins. With the two compared states relaxed and with the full k-points, the best other state lies 0.9 meV per Ni higher. In the rougher runs, an opposed order at +2.2 meV per Ni has a gap in r²SCAN+U that is 0.22 eV wider than parallel spins'. The list leaves out further states, from +2.4 up.", "The electrons with a U may settle in several states, and this is the lowest that a search found in this cell. A run that starts from free atoms' orbitals, with high parallel spins, ends instead in another insulating state. Before DFT's relaxation, which may have begun from a structure that a learned potential had relaxed, that lies 21 meV per atom above the lowest state that a search of the orbitals finds."]}}